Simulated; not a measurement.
{"formula": "BaAg(SeO3)2", "space_group": "C2/c", "property": "magnetic ground state among collinear orders", "method": {"name": "r²SCAN", "program": "dft", "known_error": "On insulators without a U in our tests, it told rightly whether a magnet has a net moment or is an antiferromagnet in 124 of 135, missed measured ordered moments by 0.4 μB on average, and gave an order to 9 of 22 that really have none. Its competing phases and elements may have used one too. Put on one zero, their energies agreed within 0.13 meV per atom in nine of ten, but about one magnetic run in fifty ended in another state."}, "notes": ["The moments are spins alone, and a site's is that within a sphere whose radius is about 0.4 of its atom's shortest bond.", "A label such as O1 counts that element's sites, in the structure's order."], "caution": "Some of these results are doubtful; see the notes after them.", "structure": {"cell": {"a": 8.033, "b": 5.424, "c": 16.262, "beta": 90.53}, "sites": [["Ag", "4a", 0, 0, 0], ["Ba", "4e", 0, 0.03, 0.25], ["Se", "8f", 0.1253, 0.4959, 0.0993], ["O", "8f", 0.0113, 0.2366, 0.6041], ["O", "8f", 0.034, 0.2834, 0.4097], ["O", "8f", 0.1773, 0.4618, 0.1986]], "relaxed_in": "r²SCAN", "starting_structure": "a calculated one from the Open Quantum Materials Database"}, "values": {"magnetic_order": "antiferromagnetic", "kind_of_order_is_decided_in_this_method": true, "net_moment_μB_per_formula_unit": 0.0, "site_moments_μB": {"Ag": [0.43, -0.43], "O1": [0.09, -0.09], "O2": [0.11, -0.11]}, "list_of_orders": [{"order": "the ground state's order (spins opposed in half of the Ag–Ag pairs at 4.85 Å and all at 8.13 Å)", "energy_meV_per_magnetic_atom": -29}, {"order": "spins opposed in half of the Ag–Ag pairs at 4.85 Å and none at 8.13 Å", "energy_meV_per_magnetic_atom": -29}, {"order": "spins opposed in all of the Ag–Ag pairs at 4.85 Å and all at 8.13 Å", "energy_meV_per_magnetic_atom": -0.6}, {"order": "spins opposed in all of the Ag–Ag pairs at 4.85 Å and none at 8.13 Å", "energy_meV_per_magnetic_atom": -0.5}, {"order": "parallel spins", "energy_meV_per_magnetic_atom": 0}]}, "ground_state": {"method": "r²SCAN", "program": "dft", "energy_above_hull_meV_per_atom": 61}, "notes_on_the_results": {"notes": ["By their coarse meshes of k-points, the list's energies can be several meV off.", "Spins are opposed in half of the Ag–Ag pairs at 4.85 Å and in all at 5.42 Å.", "This is the lowest state found from 17 collinear starts. The list's distances and energies, per Ag, are from rougher runs with fewer k-points, on one structure close to the final one. With the two compared states relaxed and with the full k-points, this state lies 24 meV per Ag below parallel spins. The list leaves out further states, from −0.1 up.", "Without a U, the gap in r²SCAN of a compound with moments on an open d shell can be several times too narrow."]}}